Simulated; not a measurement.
{"formula": "Cr3Se2S2", "space_group": "C2/m", "property": "magnetic moments under pressure", "method": {"name": "r²SCAN, from cells of slightly less and more volume with the shape and atoms relaxed, at 0 K", "program": "dft", "known_error": "In our tests of r²SCAN on three strongly magnetic metals, the net moment's fall with pressure was within 12% of the measured one in two of them, but three times too small in YFe₂, and in 29 crystals whose d ln m/d ln V was 1 or more, another meta-GGA found no magnetic order in half, and typically differed by a factor of two in the rest."}, "notes": ["r²SCAN can give V, Cr or Mn moments that are too large, or that the real metal lacks, and may then make it far too soft. In one test, on ten metals in which a third or more of the atoms were of those elements and had at least 1 μB, three bulk moduli were 24 to 43% below the measured ones, and the rest within 18%.", "The remaining notes are on the crystal's structure and ground state.", "Without a U, r²SCAN can turn an insulating sulfide or selenide with moments into a metal, as r²SCAN did GaV₄S₈ in our tests, though most such metals had no gap in HSE06 either.", "r²SCAN can give a metal moments that are too large, or that the real one lacks, and can choose the wrong order.", "r²SCAN's large moments on Cr made several metals' volumes over 5% too large in our tests."], "structure": {"cell": {"a": 13.129, "b": 3.61, "c": 6.24, "beta": 116.73}, "sites": [["Cr", "2a", 0, 0, 0], ["Cr", "4i", 0.2637, 0, 0.2377], ["Se", "4i", 0.367, 0, 0.7029], ["S", "4i", 0.1312, 0, 0.8183]], "relaxed_in": "r²SCAN", "starting_structure": "a calculated one from the Alexandria database"}, "values": {"log_moment_slope_with_log_volume": 0.32, "hydrostatic_bulk_modulus_GPa": 73.4}, "ground_state": {"method": "r²SCAN", "program": "dft", "energy_above_hull_meV_per_atom": 0, "magnetic_order": "ferromagnetic"}, "notes_on_the_results": {"notes": ["With 2% less and more volume (steps of 0.02 in ln V), and the shape and atoms relaxed, in the same magnetic order, the pressure changes by +1.54 and −1.40 GPa, which is a bulk modulus of 73.4 GPa. Each 1% of volume changes a by 0.32%, b by 0.26% and c by 0.32%, and the angles too.", "The integral of the spin density's size, which is 1.59 μB per atom, changes by −0.63% when squeezed and by +0.67% when stretched, so d ln m/d ln V is 0.32. The net moment doesn't change."]}, "run_times": {"this_property": ["r²SCAN relaxation in a fixed cell, 7 runs (7 atoms, 768 k-points, spin-polarised): from 14 s (2 steps) to 22 s (4 steps) on 16 vCPUs (AMD EPYC), summing to 2.2 min."]}}